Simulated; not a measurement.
{"formula": "Hf2TiCu2Zn5", "space_group": "P4/mbm", "property": "orbital make-up of the electronic states", "method": {"name": "r²SCAN, with Löwdin's projections of the states", "program": "our DFT code", "known_error": "In our tests on 61 crystals, our DFT code and VASP agreed within 0.05 eV on a centre and 1 point on a share nine times in ten, but another choice of orbitals often changes a share by 10 to 60% of itself, and typically moves a centre by 0.1 eV, or by 0.3 for an early metal's d and 0.7 for a metal's p."}, "notes": ["Our DFT code projects the states on free atoms' orbitals, made orthogonal by Löwdin's method, and our own script averages over energy, so counts and shares are approximate.", "A shell's centre is the mean energy of the middle 80% of its filled states, over all its element's atoms, and its marks are the means around their 10% and 90% points. Its count includes its share of the bonds, so a formally empty shell has one too.", "In our tests against measurement (in arXiv:1505.05245 and arXiv:2007.11150), r²SCAN put the d states of Zn and Cd 1.6 to 3.2 eV too high.", "Energies are from the Fermi level, and states are counted down to −12 eV, or −17 for Hf 5d, Ti 3d and Zn 3d. A shell may have gaps between its marks, so its centre is a mean and needn't be a level. Weight in a distant band can pull a mark far out, and the centre too.", "Densities of states are of both spins, and are converged to about 5%, except beside narrow peaks and in dips. Those at the Fermi level are averaged over about 0.1 eV, so beside a steep edge they take in its tail.", "The rest of the states lies in shells that aren't named, such as most elements' outer s, or in no orbital, as between the atoms. Most metals' empty p shells aren't projected on, so their neighbours' counts and shares take in part of that weight.", "These states are calculated without spin–orbit coupling, which would split Hf 5d.", "The remaining notes are on the crystal's structure and ground state.", "r²SCAN can give a metal moments that are too large, or that the real one lacks, and can choose the wrong order."], "caution": "The crystal's structure or ground state is in some doubt; see the notes after the results.", "structure": {"cell": {"a": 8.725, "c": 3.991}, "sites": [["Hf", "4g", 0.1807, 0.6807, 0], ["Ti", "2a", 0, 0, 0], ["Cu", "4g", 0.3856, 0.8856, 0], ["Zn", "2c", 0, 0.5, 0.5], ["Zn", "8j", 0.0565, 0.209, 0.5]], "relaxed_in": "r²SCAN", "starting_structure": "a calculated one from the Alexandria database"}, "values": {"filled_shells": {"Hf 5d": {"electrons_per_atom": 3.7, "centre_eV": -2.29, "lower_mark_eV": -6.1, "upper_mark_eV": -0.4}, "Ti 3d": {"electrons_per_atom": 3.2, "centre_eV": -1.48, "lower_mark_eV": -4.5, "upper_mark_eV": -0.3}, "Cu 3d": {"electrons_per_atom": 9.7, "centre_eV": -3.97, "lower_mark_eV": -4.8, "upper_mark_eV": -3.1}, "Zn 3d": {"electrons_per_atom": 9.9, "centre_eV": -7.46, "lower_mark_eV": -8.0, "upper_mark_eV": -7.0}}, "states_at_the_fermi_level_per_eV_per_atom": 0.34, "mean_states_per_eV_per_atom_in_ranges_from_the_fermi_level": {"−1.5 to 0 eV": 0.55, "−0.3 to 0 eV": 0.43, "0 to 0.3 eV": 0.31, "0 to 1.5 eV": 0.52}, "shares_at_the_fermi_level_percent": {"Hf 5d": 44, "Ti 3d": 26, "Cu 3d": 5, "Zn 3d": 2, "the rest": 24}, "states_at_the_fermi_level_per_eV_per_atom_of_its_element": {"Hf 5d": 0.74, "Ti 3d": 0.87, "Cu 3d": 0.085, "Zn 3d": 0.011}}, "ground_state": {"method": "r²SCAN", "program": "our DFT code", "energy_above_hull_meV_per_atom": 30, "magnetic_order": "ferromagnetic", "kind_of_order_is_decided_in_this_method": false}, "notes_on_the_results": {"notes": ["Within 1.5 eV of the Fermi level the density of states, per eV and atom and averaged over about 0.1 eV, is highest (0.81) at +1.45 eV. Within 1.5 eV of the Fermi level it is lowest (0.24) at +0.35 eV.", "The remaining notes are on the crystal's structure and ground state.", "The magnetic order is undecided, since the lowest states are too close to rank with confidence."]}, "run_times": {"this_property": ["Our DFT code, r²SCAN single point with density of states (20 atoms, 144 k-points, 1,088-point k-mesh for the density of states, spin-polarised): 3.1 min on 16 vCPUs (Intel Xeon)."]}}